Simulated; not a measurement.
{"material": "amorphous SiO₂/largely crystalline HfO₂ with an oxide layer of 75% Nd and 25% Dy", "family": "dipole layers between amorphous silica and largely crystalline hafnia", "design": {"dopant": "Dy", "codopant": "Nd", "share": 75}, "added_cations_1e14_per_cm2": {"Dy": 1.81, "Nd": 5.44}, "method": "Learned potentials made this structure. NEP89 quenched the two films, and PET-MAD relaxed them, and then, with every mass set to 25 u, melted the middle of the stack at 5000 K, held it at 3200 K for 4.5 ps, cooled it to 1400 K in 9 ps and then to 100 K, and relaxed it. r²SCAN in our DFT code at 500 eV (PAW, Γ point, dipole correction) then relaxed it for up to 12 steps, towards 0.12 eV/Å. Atoms tagged 0 stayed where the potentials put them, and those tagged 2 moved as one body. The undoped stacks' and crystalline oxides' values were calculated beforehand in our DFT code, with the same PAW files. A threshold shift is the vacuum step of a blank, which is the same stack with a layer of HfO₂, less this stack's. The learned potential is poor for open 4f shells, so it melted Y in place of Dy, and only the DFT relaxation tells the two apart. There Dy is trivalent, with its 4f electrons held in the core, so their levels are left out of the gap. The learned potential is poor for open 4f shells, so it melted La in place of Nd, and only the DFT relaxation tells the two apart. There Nd is trivalent, with its 4f electrons held in the core, so their levels are left out of the gap.", "check_against_measurements": "This method missed its check: for six elements, differences between mean shifts were 0.32 V off, where 0.25 was allowed and predicting no change gives 0.44. That supports a large change's direction, and not its size. The other quantities are unchecked. Measured with Dy alone, in other stacks: about −0.25 V from a 1 nm cap, of which an unknown share reached the interface (Van Elshocht et al., Journal of Vacuum Science and Technology B 27, 209, 2009). No measured shift was compared for Nd.", "limits": "There is no silicon channel, gate metal or fixed charge, and the layer was put at the interface by hand. The potentials have no explicit long-range electrostatics. PET-MAD's energies favour large dipoles more than r²SCAN's do, so it probably exaggerates differences between layers. The slab's free faces can set its gap. The melt's height is fixed by an assumed volume for each oxide, which the added thickness mostly repeats.", "note": "This is one small glass. Its step scatters from glass to glass by 0.6 to 1.2 V, depending on the layer, so only the mean of many is a prediction. A state's shares are as our DFT code divides it among the atoms, and another division would give other shares.", "caution": "Some of these results are doubtful; see the notes after them.", "zero_of_the_shifts": "The blank only adds HfO₂ to HfO₂, which should shift nothing, yet its vacuum step lies 0.26 ± 0.05 V from that of the stack with no layer, for an unknown cause. So the zero of these shifts is unsure by about that much, and those from the blank were mostly more negative than the measured ones.", "threshold_shift_of_all_cells_V": {"mean": -0.584, "standard_error": 0.072, "cells": 128, "mean_from_the_stack_with_no_layer": -0.319}, "r2SCAN": {"vacuum_step_hafnia_less_silica_eV": -0.651, "slab_gap_eV": 4.042, "highest_filled_state_shares": {"O": 0.95, "Si": 0.0, "Hf": 0.04, "Nd": 0.0, "Dy": 0.0}, "lowest_empty_state_shares": {"O": 0.56, "Si": 0.03, "Hf": 0.1, "Nd": 0.24, "Dy": 0.06}, "threshold_shift_V": -1.025, "largest_force_left_eV_per_angstrom": 0.079, "dopants": {"Dy": {"effective_coordination_number": 5.47, "oxygen_bond_angstrom": 2.289, "share_of_its_oxygens_on_Si": 0.5, "share_of_its_oxygens_on_Hf": 0.6}, "Nd": {"effective_coordination_number": 5.31, "oxygen_bond_angstrom": 2.395, "share_of_its_oxygens_on_Si": 0.56, "share_of_its_oxygens_on_Hf": 0.48}}, "Si_O_Si_bridges": 39, "oxygens_on_one_Si": 18, "O_O_bonds": 0}, "structure_from_the_learned_potentials": {"cell_angstrom": [10.5, 10.5, 29.0], "elements": "O O O O Si O O Si Si Si O O Si O O O O Si Si O O O O O Si Si O Si O O O O O Si Si Si O Si Si Si Si O O O O O O Si O O O O O O O O O O Si Si Si O O Si O O Si O O O Si O O O Hf O O Hf O O O Hf O O Hf O Hf Hf O O O O Hf Hf Hf O O O Hf Hf O O O O O O O Hf Hf Hf Hf O O Hf Hf O O O O Hf O O Hf Hf O Hf O Hf O O O Hf O O O O O O Hf O O O O O Nd Nd Nd Dy Nd Nd O Dy O O O O O O O O Nd O O O", "tags": "01001011111001110110111010011010100000000111001001101010000100000110111021211212122221222112111221122222221111111222111112112112121212122222121111111111111111111111", "positions_angstrom": [[6.782, 2.084, 7.274], [9.761, 6.672, 10.106], [2.41, 1.189, 8.071], [6.141, 0.869, 5.034], [5.664, 6.699, 10.783], [6.708, 7.78, 6.302], [7.717, 7.919, 13.073], [10.429, 0.886, 11.271], [0.04, 5.322, 9.601], [7.184, 8.88, 11.844], [3.336, 4.23, 13.317], [4.824, 8.987, 5.155], [7.979, 6.825, 6.72], [4.277, 3.521, 9.728], [5.722, 8.299, 11.233], [4.556, 6.206, 9.682], [10.348, 5.186, 7.956], [2.421, 0.491, 9.522], [8.384, 7.361, 9.658], [9.706, 1.882, 7.676], [1.324, 1.146, 10.513], [9.594, 10.188, 16.388], [9.767, 4.081, 10.374], [5.014, 4.557, 7.471], [4.885, 2.113, 10.39], [10.426, 5.354, 6.34], [1.465, 5.712, 5.888], [9.672, 3.778, 11.968], [2.132, 9.427, 9.139], [2.702, 5.34, 8.166], [0.24, 4.609, 12.886], [10.083, 3.88, 5.784], [9.918, 2.14, 12.172], [9.359, 0.531, 8.511], [7.016, 2.098, 5.661], [4.957, 0.007, 5.762], [5.346, 5.989, 5.212], [6.513, 0.741, 8.131], [1.21, 9.049, 7.794], [5.143, 7.518, 5.822], [9.977, 2.309, 6.13], [8.179, 8.713, 10.539], [0.083, 10.079, 12.228], [8.192, 3.999, 12.62], [9.336, 6.486, 5.845], [7.905, 10.429, 8.149], [3.769, 0.856, 10.35], [2.366, 6.455, 7.039], [0.948, 1.643, 5.795], [5.283, 2.161, 11.95], [6.077, 1.38, 9.549], [7.331, 5.355, 6.91], [7.816, 6.985, 17.99], [8.602, 1.874, 5.321], [7.118, 6.4, 10.094], [1.222, 7.476, 7.584], [6.362, 3.542, 5.261], [3.753, 7.246, 6.685], [2.174, 0.802, 6.475], [6.534, 7.44, 17.009], [5.979, 4.816, 6.191], [10.334, 9.829, 8.07], [5.356, 10.391, 7.36], [4.13, 4.898, 8.787], [1.809, 9.721, 6.447], [6.916, 10.345, 12.431], [2.841, 4.369, 14.802], [3.577, 0.885, 5.654], [9.337, 0.766, 10.097], [1.705, 3.336, 15.45], [1.309, 9.543, 13.245], [8.545, 7.534, 8.04], [7.602, 5.55, 22.139], [9.339, 4.068, 19.79], [2.35, 6.669, 22.436], [2.357, 6.712, 20.359], [9.064, 6.14, 15.018], [9.352, 1.417, 22.437], [0.376, 9.818, 19.388], [7.6, 8.076, 21.947], [7.509, 4.395, 18.126], [4.1, 4.085, 23.536], [4.092, 2.828, 21.953], [5.85, 8.041, 23.899], [2.35, 1.42, 22.437], [3.936, 4.334, 16.005], [5.852, 6.667, 22.431], [4.1, 9.334, 23.534], [2.353, 5.235, 23.966], [0.424, 1.576, 18.093], [4.2, 0.476, 18.864], [0.597, 8.075, 21.95], [7.477, 7.878, 19.851], [2.244, 0.225, 18.581], [2.262, 4.347, 17.556], [5.854, 5.233, 23.96], [0.598, 2.826, 21.955], [7.705, 9.61, 19.008], [4.178, 2.521, 19.529], [5.851, 1.418, 22.436], [9.351, 2.79, 23.908], [2.348, 8.042, 23.905], [5.85, 10.482, 23.962], [2.352, 10.484, 23.964], [4.1, 0.303, 22.144], [7.6, 2.826, 21.952], [5.506, 2.536, 17.875], [9.334, 5.515, 18.389], [7.664, 2.782, 19.545], [0.508, 2.765, 19.851], [4.003, 6.716, 19.214], [7.02, 8.656, 16.077], [5.641, 0.771, 14.842], [0.6, 9.331, 23.535], [7.601, 9.33, 23.533], [9.351, 10.48, 23.964], [6.66, 3.659, 15.123], [2.96, 6.298, 17.53], [5.839, 6.815, 20.284], [9.329, 0.209, 18.321], [9.302, 6.935, 20.183], [7.601, 0.301, 22.146], [10.35, 4.55, 14.969], [5.863, 4.163, 16.831], [9.35, 8.039, 23.902], [0.829, 7.916, 19.762], [5.366, 7.967, 18.013], [7.602, 4.084, 23.532], [5.971, 1.951, 20.324], [9.35, 5.233, 23.962], [6.104, 6.152, 16.145], [0.601, 4.082, 23.539], [1.367, 4.423, 19.309], [5.85, 2.793, 23.904], [2.265, 1.646, 20.294], [0.601, 0.299, 22.144], [0.603, 5.548, 22.146], [2.349, 2.792, 23.909], [9.353, 6.667, 22.433], [4.092, 8.078, 21.95], [9.263, 1.549, 20.223], [4.1, 5.552, 22.145], [0.185, 7.178, 18.008], [2.538, 8.638, 18.76], [4.434, 0.241, 13.04], [2.434, 6.04, 12.204], [1.831, 7.942, 16.442], [8.907, 8.365, 14.93], [5.896, 0.264, 17.288], [7.484, 1.932, 13.766], [1.86, 5.738, 14.887], [0.754, 1.252, 15.676], [1.957, 0.407, 13.883], [2.146, 10.304, 16.658], [2.81, 2.487, 17.956], [4.235, 4.638, 18.951], [9.593, 2.714, 14.959], [1.467, 5.436, 10.335], [5.262, 5.946, 12.141], [2.5, 8.641, 12.626], [6.895, 5.628, 13.776], [0.095, 4.689, 17.033], [7.899, 1.569, 17.972], [0.521, 8.679, 14.399]]}, "structure_after_r2SCAN": {"cell_angstrom": [10.5, 10.5, 29.0], "elements": "O O O O Si O O Si Si Si O O Si O O O O Si Si O O O O O Si Si O Si O O O O O Si Si Si O Si Si Si Si O O O O O O Si O O O O O O O O O O Si Si Si O O Si O O Si O O O Si O O O Hf O O Hf O O O Hf O O Hf O Hf Hf O O O O Hf Hf Hf O O O Hf Hf O O O O O O O Hf Hf Hf Hf O O Hf Hf O O O O Hf O O Hf Hf O Hf O Hf O O O Hf O O O O O O Hf O O O O O Nd Nd Nd Dy Nd Nd O Dy O O O O O O O O Nd O O O", "tags": "01001011111001110110111010011010100000000111001001101010000100000110111021211212122221222112111221122222221111111222111112112112121212122222121111111111111111111111", "positions_angstrom": [[6.782, 2.084, 7.274], [9.65, 6.531, 10.138], [2.41, 1.189, 8.071], [6.141, 0.869, 5.034], [5.589, 6.767, 10.738], [6.708, 7.78, 6.302], [7.694, 7.742, 12.91], [10.425, 0.825, 11.199], [-0.017, 5.231, 9.59], [7.19, 8.827, 11.787], [3.143, 4.037, 12.85], [4.824, 8.987, 5.155], [7.979, 6.825, 6.72], [4.305, 3.529, 9.733], [5.687, 8.366, 11.157], [4.488, 6.251, 9.645], [10.348, 5.186, 7.956], [2.419, 0.481, 9.506], [8.351, 7.318, 9.647], [9.706, 1.882, 7.676], [1.301, 1.154, 10.443], [9.42, 10.072, 15.914], [9.72, 3.911, 10.217], [5.014, 4.557, 7.471], [4.883, 2.107, 10.39], [10.426, 5.354, 6.34], [1.465, 5.712, 5.888], [9.53, 3.626, 11.801], [2.148, 9.414, 9.132], [2.702, 5.34, 8.166], [-0.017, 4.576, 12.703], [10.083, 3.88, 5.784], [9.931, 2.036, 12.151], [9.359, 0.531, 8.511], [7.016, 2.098, 5.661], [4.957, 0.007, 5.762], [5.346, 5.989, 5.212], [6.513, 0.741, 8.131], [1.21, 9.049, 7.794], [5.143, 7.518, 5.822], [9.977, 2.309, 6.13], [8.178, 8.696, 10.48], [0.079, 9.913, 11.972], [8.0, 3.79, 12.331], [9.336, 6.486, 5.845], [7.905, 10.429, 8.149], [3.762, 0.848, 10.338], [2.366, 6.455, 7.039], [0.948, 1.643, 5.795], [5.291, 2.077, 11.942], [6.066, 1.378, 9.54], [7.331, 5.355, 6.91], [7.593, 6.921, 17.4], [8.602, 1.874, 5.321], [7.031, 6.412, 10.057], [1.222, 7.476, 7.584], [6.362, 3.542, 5.261], [3.753, 7.246, 6.685], [2.174, 0.802, 6.475], [6.27, 7.385, 16.493], [5.979, 4.816, 6.191], [10.334, 9.829, 8.07], [5.356, 10.391, 7.36], [4.13, 4.898, 8.787], [1.809, 9.721, 6.447], [6.974, 10.261, 12.434], [2.674, 4.206, 14.335], [3.577, 0.885, 5.654], [9.286, 0.78, 10.077], [1.518, 3.198, 14.972], [1.286, 9.379, 12.986], [8.545, 7.534, 8.04], [7.38, 5.32, 21.556], [9.229, 3.902, 19.113], [2.128, 6.44, 21.853], [2.075, 6.481, 19.788], [8.861, 5.91, 14.984], [9.13, 1.188, 21.854], [0.225, 9.648, 18.878], [7.378, 7.847, 21.364], [7.292, 4.345, 17.657], [3.878, 3.856, 22.953], [3.87, 2.599, 21.37], [5.628, 7.812, 23.316], [2.128, 1.191, 21.854], [3.756, 4.119, 15.534], [5.63, 6.438, 21.848], [3.877, 9.105, 22.951], [2.131, 5.006, 23.383], [0.293, 1.403, 17.563], [4.055, 0.27, 18.378], [0.375, 7.846, 21.367], [7.239, 7.726, 19.28], [2.118, 0.029, 18.077], [2.206, 4.15, 17.13], [5.631, 5.004, 23.376], [0.376, 2.597, 21.372], [7.533, 9.477, 18.494], [3.984, 2.332, 19.024], [5.629, 1.188, 21.853], [9.129, 2.561, 23.324], [2.126, 7.813, 23.322], [5.628, 10.252, 23.379], [2.129, 10.254, 23.38], [3.878, 0.074, 21.561], [7.378, 2.596, 21.369], [5.477, 2.409, 17.495], [9.079, 5.419, 17.771], [7.421, 2.633, 18.946], [0.318, 2.589, 19.304], [3.779, 6.662, 18.751], [6.769, 8.611, 15.589], [5.449, 0.683, 14.665], [0.378, 9.102, 22.951], [7.379, 9.101, 22.95], [9.129, 10.251, 23.381], [6.448, 3.604, 14.789], [2.854, 6.124, 17.07], [5.645, 6.597, 19.72], [9.163, 0.067, 17.858], [9.077, 6.735, 19.566], [7.379, 0.072, 21.562], [10.192, 4.365, 14.713], [5.586, 4.095, 16.479], [9.128, 7.81, 23.319], [0.597, 7.744, 19.198], [5.189, 7.936, 17.577], [7.38, 3.854, 22.949], [5.784, 1.697, 19.787], [9.128, 5.004, 23.378], [5.786, 6.098, 15.665], [0.379, 3.853, 22.956], [1.568, 4.024, 18.977], [5.628, 2.564, 23.321], [2.062, 1.386, 19.741], [0.379, 0.07, 21.561], [0.381, 5.318, 21.562], [2.127, 2.563, 23.326], [9.131, 6.437, 21.849], [3.87, 7.848, 21.367], [9.04, 1.362, 19.659], [3.878, 5.322, 21.562], [-0.047, 7.141, 17.369], [2.402, 8.428, 18.301], [4.344, 0.098, 12.859], [2.5, 6.048, 12.01], [1.739, 7.739, 15.982], [8.828, 8.183, 14.787], [5.789, 0.117, 16.906], [7.297, 1.84, 13.608], [1.829, 5.654, 14.447], [0.61, 1.096, 15.277], [1.943, 0.27, 13.549], [1.949, 10.054, 16.175], [2.749, 2.222, 17.355], [4.158, 4.463, 18.349], [9.363, 2.608, 14.756], [1.414, 5.368, 10.261], [5.129, 6.033, 12.088], [2.528, 8.493, 12.439], [6.861, 5.475, 13.522], [0.116, 4.548, 16.744], [7.781, 1.44, 17.393], [0.442, 8.493, 14.074]]}, "notes_on_the_results": {"known_limit": "Where our DFT code holds a lanthanide's 4f shell in the core, it uses pslibrary's PAW files with an added f projector. That projector was set by agreement with VASP, so a repeat in VASP isn't wholly independent. "}, "run_times": ["melt and quench of 2 cells with the learned potential PET-MAD, 64 runs (164 atoms): 2,217 to 6,336 s each on 4 vCPUs (AMD EPYC, Intel Xeon).", "r²SCAN relaxation in our DFT code, 128 runs (164 atoms): 153 to 1,060 s each on 16 vCPUs (AMD EPYC, Intel Xeon).", "HSE06 single point in our DFT code, 4 runs (164 atoms): 430 to 1,171 s each on 16 vCPUs (AMD EPYC, Intel Xeon)."]}